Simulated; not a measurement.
{"formula": "BaNiO3", "space_group": "P6_3/mmc", "property": "band gap", "method": {"name": "HSE06, without phonons or spin–orbit coupling, but for the values that name the coupling", "program": "dft", "known_error": "In our tests on eight compounds of Cr, Fe, Co or Ni without moments, HSE06's gap was always wider than the measured one, by 0.5 to 2.3 eV, about as much as it lay above plain r²SCAN's."}, "notes": ["If this gap lies between the filled and the empty d levels of Ni, HSE06 may overstate it, since in pyrite it sets such levels over 1 eV farther apart than GW does (Zhang and Jiang, 2021, Front. Chem. 9, 747972).", "Coordinates of k are in the reciprocal axes of the conventional cell."], "values": {"band_gap_eV": 3.24, "gap_type": "direct", "valence_top_at": "Γ", "conduction_bottom_at": "Γ", "least_direct_gap_eV": 3.24, "band_gap_with_spin_orbit_eV": 3.22}, "structure": {"cell": {"a": 5.65, "c": 4.779}, "sites": [["Ba", "2c", "1/3", "2/3", 0.25], ["Ni", "2a", 0, 0, 0], ["O", "6h", 0.8531, 0.7062, 0.25]], "relaxed_in": "r²SCAN+U (U = 2.4 eV on Ni)", "starting_structure": "a calculated one from the Materials Project"}, "ground_state": {"method": "r²SCAN+U", "program": "dft", "energy_above_hull_meV_per_atom": 0, "band_gap_eV": 1.95, "magnetic_order": "none"}, "notes_on_the_results": {"notes": ["The conduction bands are as low at a point near k = (0.5, 0, 0.36), to within 0.01 eV.", "The gap with spin–orbit coupling is HSE06's, less the 0.02 eV that the coupling takes from the gap in r²SCAN on this structure.", "The remaining notes are on the crystal's structure and ground state.", "The crystal's relaxation began in space group P6_3mc with 10 atoms in the primitive cell, and ended within 0.03 Å of the higher symmetry of space group P6_3/mmc."]}, "run_times": {"this_property": ["HSE06 single point with band energies (10 atoms, 80 k-points, bands at 2 k-points): 39 s on 16 vCPUs (AMD EPYC).", "r²SCAN single point, 2 runs (10 atoms): 3 s (80 k-points) and 5 s (392 k-points) on 4 vCPUs (AMD EPYC).", "r²SCAN single point with band energies, 2 runs (10 atoms, 80 k-points): 4 s (bands at 12 k-points) and 9 s (bands at 69 k-points) on 4 vCPUs (AMD EPYC).", "r²SCAN+SOC single point with band energies (10 atoms, 80 k-points, with a search for the band edges): 29 s on 16 vCPUs (AMD EPYC).", "Together these used 20 vCPU-minutes.", "Of these, the runs added for a hybrid functional used 10 vCPU-minutes.", "Of these, the runs added for a study of the band edges with spin–orbit coupling used 9.1 vCPU-minutes."]}}